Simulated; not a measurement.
{"formula": "Mn5Rh6Si", "space_group": "Immm", "property": "plasma frequency and Fermi velocity", "method": {"name": "r²SCAN", "program": "The DFT code and BoltzTraP2 26.3.1", "known_error": "In our tests on 28 metals, its plasma frequencies missed the measured ones by 13% in the median and were mostly too high, most of all in the magnets Fe and FeSn, at 1.7 and 2.6 times the measured."}, "notes": ["BoltzTraP2 interpolated the bands from 1936 irreducible k-points. The sums over the Fermi surface are at 300 K, without spin–orbit coupling. The plasma frequency is Drude's, unscreened. All electrons are taken to have one mean free path λ, which isn't calculated. Correlations that make electrons heavier are left out.", "These are the figures of the magnetic order that is given, and can change much with that order.", "The remaining notes are on the crystal's structure and ground state.", "r²SCAN can give a metal moments that are too large, or that the real one lacks, and can choose the wrong order.", "r²SCAN's large moments on Mn made several metals' volumes over 5% too large in our tests."], "caution": "The crystal's structure or ground state is in some doubt; see the notes after the results.", "structure": {"cell": {"a": 4.213, "b": 6.175, "c": 12.661}, "sites": [["Mn", "2a", 0, 0, 0], ["Mn", "4i", 0, 0, 0.3253], ["Mn", "4j", 0.5, 0, 0.1622], ["Rh", "4h", 0, 0.2282, 0.5], ["Rh", "8l", 0, 0.2599, 0.1613], ["Si", "2d", 0.5, 0, 0.5]], "relaxed_in": "r²SCAN", "starting_structure": "a calculated one from the Alexandria database"}, "values": {"plasma_frequency_eV": 3.0, "rms_fermi_velocity_1e5_m_per_s": 3.37, "resistivity_times_mean_free_path_1e-16_ohm_m2": 20.9, "lowest_plasma_frequency_eV": 1.74, "highest_plasma_frequency_eV": 3.72, "resistivity_times_mean_free_path_along_best_axis_1e-16_ohm_m2": 14.9, "resistivity_times_mean_free_path_along_worst_axis_1e-16_ohm_m2": 47.6}, "ground_state": {"method": "r²SCAN", "program": "dft", "energy_above_hull_meV_per_atom": 0, "magnetic_order": "antiferromagnetic"}, "notes_on_the_results": {"notes": ["The plasma frequency is 3.72 eV along a, 3.18 along b and 1.74 along c, with a root mean square of 3.00. On their own k-mesh, these sums have 0.42 states per eV and atom at the Fermi level.", "The resistivity times λ is 14.9 × 10⁻¹⁶ Ω m² along a, 18.1 along b and 47.6 along c, with a harmonic mean of 20.9.", "The remaining notes are on the crystal's structure and ground state.", "In its magnetic order, a distortion shifts atoms by up to 0.02 Å, which is averaged out in the structure that is given."]}, "run_times": {"this_property": ["r²SCAN single point with band energies, 23 runs (24 atoms, 288 k-points, spin-polarised): from 61 s (bands at 50 k-points) to 3.0 min (bands at 242 k-points) on 16 vCPUs (AMD EPYC), summing to 52 min.", "BoltzTraP2, band interpolation and Boltzmann transport, 5 runs (24 atoms, 22 bands): from 6 s (50 irreducible k-points) to 39 s (1,936 irreducible k-points) on 4 vCPUs (AMD EPYC), summing to 66 s.", "Together these used 14 vCPU-hours."]}}